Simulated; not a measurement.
{"title": "H₂O breaking the Ge–Ge back bond of (*Ge)(*GeH)Ge(OH)₂, with a second H₂O as the proton's relay, on Ge(110), with one H on each top Ge atom (after 1 H₂O)", "sort": "cleavage of a back bond", "process": "chemical etching, by neutral molecules or atoms in a vacuum, with no ions, light or solvent", "equation": "(*Ge)(*GeH)Ge(OH)₂ + H₂O(g) + H₂O(g) → (*GeH)Ge(OH)₃ + *GeH + H₂O(g)", "notation": "A star marks an atom that is bound to the rest of the solid, a dot a dangling bond, and (g) one molecule or atom in the gas.", "surface": "Ge(110), with one H on each top Ge atom. On the reacting Ge atom, OH took the place of H. The surface had already been through (*Ge)(*GeH)₂Ge(OH) + H₂O(g) → (*Ge)(*GeH)Ge(OH)₂ + *GeH₂. Each earlier step gave the lowest such product that a search found, whatever its barrier.", "molecules": ["H₂O, water"], "series": [{"series": "A molecule breaks one of a surface atom's bonds (the etchant: H₂O; the surface: Ge(110), with one H on each top Ge atom; the site: 1; the bond: to *Ge (a back bond); the atom's end groups: (OH)₂; the atom's bonds to the solid: 2; the earlier steps: 1 × H₂O)", "what_changes": "the proton's relay", "here": "H₂O"}, {"series": "A molecule breaks one of a surface atom's bonds (the etchant: H₂O; the proton's relay: H₂O; the surface: Ge(110), with one H on each top Ge atom; the site: 1; the atom's end groups: (OH)₂; the atom's bonds to the solid: 2; the earlier steps: 1 × H₂O; the kind of bond: one to the solid)", "what_changes": "the bond", "here": "to *Ge (a back bond)"}, {"series": "A molecule breaks one of a surface atom's bonds (the etchant: H₂O; the proton's relay: H₂O; the atom's end groups: (OH)₂; the atom's bonds to the solid: 2; the earlier steps: 1 × H₂O; the kind of bond: one to the solid)", "what_changes": "the surface and its site, and where an atom has unlike bonds the one that breaks", "here": "Ge(110), with one H on each top Ge atom; site 1; (*Ge)(*GeH)Ge(OH)₂; bond to *Ge (a back bond)"}, {"series": "A molecule breaks one of a surface atom's bonds (the etchant: H₂O; the proton's relay: H₂O; the surface: Ge(110), with one H on each top Ge atom; the site: 1; the atom's end groups at first: (OH); the kind of bond: one to the solid; the earlier steps' gas: H₂O)", "what_changes": "the number of earlier steps on that atom, and where an atom has unlike bonds the one that breaks", "here": "1, (*Ge)(*GeH)Ge(OH)₂, bond to *Ge (a back bond)"}], "method": {"slab": "The slab was cut from the bulk crystal, with 5 atomic layers and an H-capped back. The lowest layer and its H are held. For this record DFT relaxed all but the 24 held atoms of the slab's 88 (Ge₆₀H₂₆O₂), in a periodic cell of 12.00 by 11.31 Å at 90° (1.36 nm²) that is 27.5 Å high. The cell's sides and the held atoms' places were set beforehand, with our DFT code, another plane-wave PAW code.", "dft": "Plane-wave PAW DFT in VASP 6.6.1, with a cutoff of 500 eV, a 2×2 mesh of k-points shifted from Γ by 0.5 and 0.5 of a step, Gaussian smearing of 0.01 eV and a dipole correction. Each gas is one molecule in a box, at the same cutoff. The PAW datasets are VASP's Ge_GW, Ge_d, H_GW and O_GW_new, whose projectors are applied in real space on slabs. Of an element's two, the one with the d shell as valence is for its atoms in the bonds that the search named, those that leave, those bound to N, O or F before the step, and a gas's. Structures were converged on r²SCAN+rVV10's own forces, to 0.045 eV/Å unless a doubt says otherwise, by our optimiser, in which a learned potential only chooses the next point. Each energy is then a single point from a fresh start, with its total moment held at a whole number. Where a closed shell on a slab had orbitals that polarise easily, or a narrow gap, a start with opposed moments was tried too, and a triplet if that won, if the gap was narrow or, in r²SCAN+rVV10, if one atom had filled and empty levels close together. A molecule with a small gap was tried at other total moments. Other methods began from r²SCAN+rVV10's moments, and on a slab kept an open shell's total. The lowest state is given, and that search can miss a lower one. The values in HSE06-D3(BJ), rev-vdW-DF2 and RPBE are such single points on r²SCAN+rVV10's structures, and not those methods' own minima or saddles. RPBE has no dispersion term, so can put a state that dispersion binds, as it does a large adsorbed molecule, far too high. Short launches in RPBE start each run, seed its spins, and print the charges of r²SCAN+rVV10's orbitals, which they then hold still. Their energies and forces, of which VASP can warn, aren't used. HSE06's exact exchange is on VASP's coarser grid (PRECFOCK = Fast), which by an estimate puts about 1% of such cases off by 0.02 to 0.05 eV, or over 10% of a small value.", "search": "Paths were searched with the potential PET-MAD (PET-MAD-S 1.6, learned from r²SCAN without spin), with D3(BJ) added. From 1 choice of reacting atoms it relaxed 179 poses with the bonds half made, tried to climb from 27 of them to saddles, and drove the bonds from 16 other starts, and found 6 paths, repeats included. 4 of the lowest paths were then tried in DFT. The record gives one that runs downhill from the gas if there is one, and otherwise the lowest, preferring those without side reactions. Each saddle has a negative curvature in DFT, and was followed down on both sides. A lower path, or another reaction altogether, may exist. Any barrier between the gas and the path's start wasn't searched for in DFT. Beside those counts, a second search from 40 new starts, with another learned potential, offered DFT two further paths. The path that is given came from it. The lowest product was also sought by a second search, from new starts. Adsorbed forms were then sought again, by 236 relaxations on PET-MAD, this time also keeping those in which a proton passes to a base. DFT relaxed none of the new forms.", "clusters": "A value “on a cluster” is the slab's in HSE06-D3(BJ), plus the named method's less HSE06-D3(BJ)'s on H22Ge7O4, which is cut from each structure around the reacting atoms, with H on its 13 cut bonds. A gas is its own cluster. Those runs are PySCF's, all-electron and scalar-relativistic (X2C), with density fitting and no counterpoise correction. The functionals are in x2c-TZVPPall with added diffuse functions, and the VV10 and rVV10 terms are evaluated on densities that were converged without them. Whatever the cluster leaves out, such as most of a molecule's binding by dispersion, stays the hybrid's. As a test of the cut, the change from r²SCAN+rVV10 to HSE06-D3(BJ) in the barrier differs by 0.00 eV between cluster and slab, or 0% of that value. In six steps of deposition, ωB97M-V's values on a cluster lay a mean 0.07 eV (6%) from its values on the whole slab in our DFT code, mostly binding more, and 0.19 eV (25%) for one adsorption.", "zero_point_terms": "They are harmonic, from the vibrations of 17 atoms at and around the reacting bonds, with all the others held. DFT's are from central differences of 0.03 Å, which soften the turning of an X–H, so that a free H₂'s or HF's reads up to about 200i cm⁻¹. "}, "known_errors": ["Where 17 saddles from the same search were set against experiments, mostly for small molecules on silicon and metals, r²SCAN+rVV10's energy from the gas was off by 0.38 eV on average (70% of their mean size), and too low in 16. Against seven measured activation energies of eliminations from silanes, halodisilanes and germanes in the gas, r²SCAN+rVV10 with zero-point terms was off by 0.18 eV on average (8%), and missed our mark on the changes between like reactions (0.28 eV off, or about 100% of their mean size). On those molecules ωB97M-V (7%) and CCSD(T) (5%) met our marks. The highest step of one atom's removal didn't predict the measured activation energies of eight whole etches of Si and SiO₂, and missed our mark. Three of those, all by halogens or their atoms, had a stage for which no path to a stable product was found, and the other five were off by 0.8 eV on average (about 80%). These checks, and any counts of repeated searches, are from calculations in our DFT code, another code. The quickest 26 of 28 steps that were searched afresh in both codes had the same sort of outcome, though in one a search found only a part of the path. Their r²SCAN+rVV10 barriers and other energies differed by a mean 0.018 eV (under 2%), and by at most 0.05 eV but for two reaction energies (0.13 and 0.28 eV), whose searches probably found different products. The other 2 weren't compared.", "In a random 44 steps with a whole barrier, a harder search from another seed moved that by a mean 0.04 eV (3%), and lowered no highest saddle by over 0.05 eV, but in two it found only a barrier 0.3 or 0.5 eV (5 or 48%) higher. Of eight with a partial or stray path, it lowered one by 1.05 eV (75% of those barriers' mean). Of 11 with no barrier, it gave a saddle in one. ", "Energies are electronic ones, extrapolated to no smearing, with no zero-point, thermal or entropy terms and no spin–orbit coupling. They hold for this slab and coverage, and the slab's size wasn't varied for this case.", "A lower adsorbed form may still lie nearby. ", "A surface that earlier steps prepared may not be in its lowest form. ", "An earlier step can leave the site far uphill, by up to 4 eV on diamond and SiC and about 1 eV on H-ended (110) faces of Si and Ge. The next step can relieve that strain, which may then be half or more of its reaction energy."], "reacting_bonds": {"mechanism_searched": "The reacting Ge atom gains OH, and the Ge atom from which it parts gains H. The proton goes by way of a second H₂O, which takes it and gives up one of its own.", "site_and_mechanism": "by a relay", "bonds_to_form": ["Ge49–O89", "O92–H90", "Ge45–H93"], "bonds_to_break": ["O89–H90", "O92–H93", "Ge49–Ge45"]}, "outcome": "Two saddles were found on the path.", "values": [{"quantity": "barrier", "definition": "The energy of saddle 2 less that of the adsorbed complex. It's the path's largest rise from a minimum to a later saddle. The path itself starts 0.15 eV above the latter, and no barrier between those two was calculated.", "eV": {"r²SCAN+rVV10": 1.05, "HSE06-D3(BJ)": 1.17, "rev-vdW-DF2": 0.98, "RPBE": 0.82, "ωB97M-V on a cluster": 1.23}, "agreement": "The slab's 3 methods with dispersion span 0.19 eV, or 18% of r²SCAN+rVV10's value.", "zero_point_term_to_add_eV": {"r²SCAN+rVV10": -0.19}}, {"quantity": "saddle's energy from the gas", "definition": "The energy of saddle 2 less that of the reactants apart. It's negative where the saddle lies below the gas's level.", "eV": {"r²SCAN+rVV10": 0.0, "HSE06-D3(BJ)": 0.21, "rev-vdW-DF2": -0.03, "RPBE": 0.4, "ωB97M-V on a cluster": 0.26}, "agreement": "The slab's 3 methods with dispersion lie on both sides of zero, and span 0.24 eV.", "zero_point_term_to_add_eV": {"r²SCAN+rVV10": 0.01}}, {"quantity": "reverse barrier", "definition": "The energy of saddle 2 less that of the path's end. It's the largest such rise on the way back from the path's end.", "eV": {"r²SCAN+rVV10": 0.69, "HSE06-D3(BJ)": 0.72, "rev-vdW-DF2": 0.58, "RPBE": 0.68, "ωB97M-V on a cluster": 0.93}, "agreement": "The slab's 3 methods with dispersion span 0.14 eV, or 20% of r²SCAN+rVV10's value.", "zero_point_term_to_add_eV": {"r²SCAN+rVV10": -0.05}}, {"quantity": "adsorption energy", "definition": "The energy of the adsorbed complex less that of the reactants apart. It's negative where the gas binds, before it reacts. Only places near the reacting sites were searched.", "eV": {"r²SCAN+rVV10": -1.05, "HSE06-D3(BJ)": -0.96, "rev-vdW-DF2": -1.01, "RPBE": -0.42, "ωB97M-V on a cluster": -0.97}, "agreement": "The slab's 3 methods with dispersion agree on the sign, and span 0.09 eV, or 9% of r²SCAN+rVV10's value. RPBE, without dispersion, has the same sign as r²SCAN+rVV10.", "zero_point_term_to_add_eV": {"r²SCAN+rVV10": 0.2}}, {"quantity": "reaction energy", "definition": "The energy of the products apart less that of the reactants apart. It's negative where the step releases energy. The surface after was relaxed from this path's end, and may not be in its lowest form.", "eV": {"r²SCAN+rVV10": -0.41, "HSE06-D3(BJ)": -0.28, "rev-vdW-DF2": -0.36, "RPBE": -0.44, "ωB97M-V on a cluster": -0.45}, "agreement": "The slab's 3 methods with dispersion agree on the sign, and span 0.13 eV, or 32% of r²SCAN+rVV10's value. RPBE, without dispersion, has the same sign as r²SCAN+rVV10.", "zero_point_term_to_add_eV": {"r²SCAN+rVV10": -0.03}}, {"quantity": "reaction energy before anything leaves", "definition": "The energy of the path's end less that of the reactants apart.", "eV": {"r²SCAN+rVV10": -0.68, "HSE06-D3(BJ)": -0.51, "rev-vdW-DF2": -0.61, "RPBE": -0.28, "ωB97M-V on a cluster": -0.67}, "agreement": "The slab's 3 methods with dispersion agree on the sign, and span 0.17 eV, or 25% of r²SCAN+rVV10's value. RPBE, without dispersion, has the same sign as r²SCAN+rVV10.", "zero_point_term_to_add_eV": {"r²SCAN+rVV10": 0.06}}, {"quantity": "desorption energy of what leaves", "definition": "The energy of the products apart less that of the path's end. It includes the surface's relaxation afterwards, and no barrier to it was searched for.", "eV": {"r²SCAN+rVV10": 0.27, "HSE06-D3(BJ)": 0.23, "rev-vdW-DF2": 0.25, "RPBE": -0.16, "ωB97M-V on a cluster": 0.22}, "agreement": "The slab's 3 methods with dispersion agree on the sign, and span 0.04 eV, or 15% of r²SCAN+rVV10's value. RPBE, without dispersion, has the opposite sign to r²SCAN+rVV10.", "zero_point_term_to_add_eV": {"r²SCAN+rVV10": -0.09}}], "rate_constants": {"about": "log₁₀ of rates in s⁻¹ over one saddle at one site, by harmonic transition-state theory. Each takes its method's energies, and r²SCAN+rVV10's quantum vibrations of the atoms that the zero-point terms cover, with those under 50 cm⁻¹ raised to that. The spread is that of the methods with dispersion. It isn't the whole error, since tunnelling, other paths, anharmonic motion and the other atoms' entropy are left out. None is given where a barrier is too low for the theory, or from a molecule that the method binds by under 3kT. They haven't been checked against measurements, and aren't rates of growth or etching.", "tables": [{"of": "From the adsorbed complex over saddle 2. The molecule can desorb instead, so this doesn't rank gases by how readily they react.", "rates": [{"celsius": 25, "log10_per_second": {"r²SCAN+rVV10": -2.0, "HSE06-D3(BJ)": -4.0, "rev-vdW-DF2": -0.7, "RPBE": 2.0, "ωB97M-V on a cluster": -4.9}, "spread_in_decades": 4.2}, {"celsius": 250, "log10_per_second": {"r²SCAN+rVV10": 4.4, "HSE06-D3(BJ)": 3.2, "rev-vdW-DF2": 5.1, "RPBE": 6.6, "ωB97M-V on a cluster": 2.7}, "spread_in_decades": 2.4}, {"celsius": 600, "log10_per_second": {"r²SCAN+rVV10": 7.8, "HSE06-D3(BJ)": 7.1, "rev-vdW-DF2": 8.2, "RPBE": null, "ωB97M-V on a cluster": 6.8}, "spread_in_decades": 1.4}]}, {"of": "Backwards from the path's end over saddle 2. The molecule can desorb instead, so this doesn't rank gases by how readily they react.", "rates": [{"celsius": 25, "log10_per_second": {"r²SCAN+rVV10": 1.3, "HSE06-D3(BJ)": 0.7, "rev-vdW-DF2": 3.2, "RPBE": null, "ωB97M-V on a cluster": -2.8}, "spread_in_decades": 6.0}, {"celsius": 250, "log10_per_second": {"r²SCAN+rVV10": 5.8, "HSE06-D3(BJ)": null, "rev-vdW-DF2": 6.9, "RPBE": null, "ωB97M-V on a cluster": null}}]}]}, "notes": ["Where two minima follow each other on the path, the saddle between them wasn't located. They can differ in conformation or in bonding.", "A separate search over sites and conformers found no product of this equation alone that lies more than 0.05 eV below this path's."], "states": {"about": "All of these are r²SCAN+rVV10's, unless a key names another method. An atom's number is its place in the cell, and a bonded neighbour is any atom within about 1.3 times the sum of the covalent radii, which at a saddle can be a mere contact. Energies count from the surface before the step, with any arriving gas far away. An imaginary wavenumber is from DFT's curvature along a direction that the optimiser's model gave, so its size is roughly a lower limit. Stiff vibrations are the harmonic ones above 1300 cm⁻¹, of the atoms around the reacting bonds alone. A slab's gap and edges are those of the whole thin slab at its k-points, surface states and underside included, so they aren't the material's own. Those points omit Γ, so they can overstate even the slab's gap, and serve only to compare states. Where a molecule has no bound empty level, its LUMO is a state of its box. The dipole is the whole cell's, and is positive where its positive end is on top. Bader's charges are left out where their basins were doubtful, and on a slab with covalent bonds between like atoms, where their signs can mislead. Hirshfeld's are on another scale, and are usually several times smaller. ", "in_order": [{"state": "the surface before the step", "is": "a minimum", "lengths_Å": {"Ge49–Ge45": 2.49}, "stiff_vibrations_per_cm": [2066, 3746, 3756], "bonded_neighbours_Å": {"Ge45": "Ge37 2.45, Ge39 2.45, Ge28 2.49, Ge49 2.49", "Ge49": "O86 1.80, O84 1.81, Ge55 2.46, Ge45 2.49"}, "hirshfeld_charges_e": {"Ge45": 0.0, "Ge49": 0.3}, "gap_eV": {"r²SCAN+rVV10": 2.03, "HSE06-D3(BJ)": 2.39}, "band_edges_from_the_vacuum_eV": {"r²SCAN+rVV10": {"highest_filled": -5.01, "lowest_empty": -2.98}, "HSE06-D3(BJ)": {"highest_filled": -5.19, "lowest_empty": -2.81}}, "dipole_e_Å": -0.05}, {"state": "the first arriving gas", "is": "a molecule of H₂O", "lengths_Å": {"O89–H90": 0.96}, "stiff_vibrations_per_cm": [1629, 3778, 3882], "bonded_neighbours_Å": {"O89": "H90 0.96, H91 0.96", "H90": "O89 0.96"}, "hirshfeld_charges_e": {"O89": -0.31, "H90": 0.15}, "homo_lumo_gap_eV": {"r²SCAN+rVV10": 7.19, "HSE06-D3(BJ)": 7.95}}, {"state": "the second arriving gas", "is": "a molecule of H₂O", "lengths_Å": {"O92–H93": 0.96}, "stiff_vibrations_per_cm": [1629, 3778, 3882], "bonded_neighbours_Å": {"O92": "H93 0.96, H94 0.96", "H93": "O92 0.96"}, "hirshfeld_charges_e": {"O92": -0.31, "H93": 0.15}, "homo_lumo_gap_eV": {"r²SCAN+rVV10": 7.19, "HSE06-D3(BJ)": 7.95}}, {"state": "the adsorbed complex", "is": "a minimum off the path, the lowest that was found with the gas whole, which may lie at another site", "energy_eV": -1.05, "lengths_Å": {"O92–H90": 1.75, "O89–H90": 0.99, "O92–H93": 0.98, "O89–H88": 1.71, "H93–O84": 1.75}, "bonded_neighbours_Å": {"O84": "H85 0.97, Ge49 1.82", "H88": "O86 0.99", "O89": "H91 0.96, H90 0.99", "H90": "O89 0.99", "O92": "H94 0.96, H93 0.98", "H93": "O92 0.98"}, "hirshfeld_charges_e": {"O84": -0.27, "H88": 0.1, "O89": -0.26, "H90": 0.11, "O92": -0.25, "H93": 0.11}, "gap_eV": {"r²SCAN+rVV10": 2.06, "HSE06-D3(BJ)": 2.41}, "dipole_e_Å": 0.09}, {"state": "the path's start", "is": "a minimum", "energy_eV": -0.9, "lengths_Å": {"Ge49–O89": 3.68, "O92–H90": 1.98, "Ge45–H93": 4.43, "O89–H90": 0.97, "O92–H93": 0.98, "Ge49–Ge45": 2.48}}, {"state": "saddle 1", "is": "a saddle", "energy_eV": -0.09, "lengths_Å": {"Ge49–O89": 2.65, "O92–H90": 1.84, "Ge45–H93": 5.11, "O89–H90": 0.98, "O92–H93": 0.98, "Ge49–Ge45": 3.27}, "angles_deg": {"H90–O89–Ge49": 98, "Ge45–Ge49–O89": 132, "O89–H90–O92": 153, "H93–O92–H90": 90, "O92–H93–Ge45": 152, "Ge49–Ge45–H93": 33}, "bonded_neighbours_Å": {"Ge45": "Ge37 2.48, Ge28 2.48, Ge39 2.49", "Ge49": "H87 1.78, O86 1.78, O84 1.80, Ge55 2.45", "O89": "H91 0.96, H90 0.98", "H90": "O89 0.98", "O92": "H94 0.96, H93 0.98", "H93": "O92 0.98"}, "hirshfeld_charges_e": {"Ge45": -0.06, "Ge49": 0.41, "O89": -0.25, "H90": 0.12, "O92": -0.25, "H93": 0.12}, "gap_eV": {"r²SCAN+rVV10": 1.48, "HSE06-D3(BJ)": 1.86}, "dipole_e_Å": 0.45}, {"state": "intermediate 1", "is": "a minimum", "energy_eV": -0.47, "lengths_Å": {"Ge49–O89": 2.02, "O92–H90": 1.51, "Ge45–H93": 4.7, "O89–H90": 1.03, "O92–H93": 0.98, "Ge49–Ge45": 3.93}}, {"state": "intermediate 2", "is": "a minimum", "energy_eV": -0.09, "lengths_Å": {"Ge49–O89": 1.93, "O92–H90": 1.32, "Ge45–H93": 2.26, "O89–H90": 1.1, "O92–H93": 1.01, "Ge49–Ge45": 5.21}}, {"state": "saddle 2", "is": "a saddle", "energy_eV": 0.0, "lengths_Å": {"Ge49–O89": 1.83, "O92–H90": 1.03, "Ge45–H93": 1.82, "O89–H90": 1.47, "O92–H93": 1.24, "Ge49–Ge45": 5.37}, "angles_deg": {"H90–O89–Ge49": 120, "Ge45–Ge49–O89": 67, "O89–H90–O92": 176, "H93–O92–H90": 114, "O92–H93–Ge45": 157, "Ge49–Ge45–H93": 34}, "imaginary_wavenumber_per_cm": 794, "stiff_vibrations_per_cm": [1384, 1629, 2064, 2565, 3493, 3694, 3777, 3790], "bonded_neighbours_Å": {"Ge45": "H93 1.82, Ge28 2.45, Ge37 2.45, Ge39 2.46", "Ge49": "O86 1.77, O84 1.78, O89 1.83, Ge55 2.44", "O89": "H91 0.97, Ge49 1.83", "H90": "O92 1.03", "O92": "H94 0.98, H90 1.03, H93 1.24", "H93": "O92 1.24, Ge45 1.82"}, "hirshfeld_charges_e": {"Ge45": -0.04, "Ge49": 0.46, "O89": -0.26, "H90": 0.11, "O92": -0.15, "H93": 0.04}, "gap_eV": {"r²SCAN+rVV10": 2.01, "HSE06-D3(BJ)": 2.38}, "dipole_e_Å": 0.15}, {"state": "the path's end", "is": "a minimum", "energy_eV": -0.68, "lengths_Å": {"Ge49–O89": 1.8, "O92–H90": 0.98, "Ge45–H93": 1.53, "O89–H90": 1.73, "O92–H93": 2.59, "Ge49–Ge45": 5.42}, "stiff_vibrations_per_cm": [1639, 2059, 2097, 3447, 3730, 3769, 3787, 3805], "bonded_neighbours_Å": {"Ge45": "H93 1.53, Ge28 2.43, Ge37 2.43, Ge39 2.45", "Ge49": "O84 1.77, O86 1.78, O89 1.80, Ge55 2.43", "O89": "H91 0.97, Ge49 1.80", "H90": "O92 0.98", "O92": "H94 0.96, H90 0.98", "H93": "Ge45 1.53"}, "hirshfeld_charges_e": {"Ge45": 0.06, "Ge49": 0.46, "O89": -0.28, "H90": 0.1, "O92": -0.28, "H93": -0.06}, "gap_eV": {"r²SCAN+rVV10": 2.12, "HSE06-D3(BJ)": 2.47}, "dipole_e_Å": -0.07}, {"state": "the surface after the step", "is": "a minimum", "lengths_Å": {"Ge49–O89": 1.78, "Ge45–H93": 1.53, "Ge49–Ge45": 4.78}, "stiff_vibrations_per_cm": [2052, 2105, 3750, 3769, 3789], "bonded_neighbours_Å": {"Ge45": "H93 1.53, Ge28 2.43, Ge37 2.43, Ge39 2.44", "Ge49": "O84 1.78, O86 1.78, O89 1.78, Ge55 2.43", "O89": "H91 0.97, Ge49 1.78", "H93": "Ge45 1.53"}, "hirshfeld_charges_e": {"Ge45": 0.05, "Ge49": 0.45, "O89": -0.3, "H93": -0.06}, "gap_eV": {"r²SCAN+rVV10": 2.12, "HSE06-D3(BJ)": 2.48}, "band_edges_from_the_vacuum_eV": {"r²SCAN+rVV10": {"highest_filled": -5.19, "lowest_empty": -3.06}, "HSE06-D3(BJ)": {"highest_filled": -5.38, "lowest_empty": -2.9}}, "dipole_e_Å": -0.16}, {"state": "the leaving gas", "is": "a molecule of H₂O", "lengths_Å": {"O92–H90": 0.96}, "stiff_vibrations_per_cm": [1630, 3779, 3883], "bonded_neighbours_Å": {"H90": "O92 0.96", "O92": "H94 0.96, H90 0.96"}, "hirshfeld_charges_e": {"H90": 0.15, "O92": -0.31}, "homo_lumo_gap_eV": {"r²SCAN+rVV10": 7.19, "HSE06-D3(BJ)": 7.95}}]}, "structures": {"about": "Positions in Å of the reacting groups and the atoms that hold them, with the vacuum along +z. The minima and saddles are r²SCAN+rVV10's. The slab is periodic in its plane, so two bonded atoms may be printed a cell apart.", "the path's start": "Ge28 6.00 1.40 11.32; Ge37 3.95 -1.48 13.33; Ge39 7.98 -1.44 13.26; Ge45 5.96 -0.06 13.33; Ge49 5.56 1.06 15.50; Ge55 3.90 2.86 15.28; O84 4.50 -0.19 16.31; O86 6.86 1.15 16.75; H87 6.73 2.57 14.88; O89 3.89 0.95 18.78; H90 4.59 0.34 19.08; H91 4.27 1.83 18.88; O92 5.90 -1.01 18.45; H93 5.41 -1.08 17.61; H94 6.26 -1.88 18.64", "saddle 1": "Ge28 6.00 1.34 11.32; Ge37 4.08 -1.37 13.21; Ge39 7.86 -1.34 13.25; Ge45 5.95 0.23 13.54; Ge49 5.58 1.79 16.39; Ge55 3.73 2.97 15.31; O84 5.75 0.07 16.88; O86 6.42 2.55 17.76; H87 6.93 2.22 15.31; O89 3.66 1.72 18.22; H90 4.13 1.17 18.88; H91 3.70 2.62 18.57; O92 5.60 0.26 19.52; H93 5.73 -0.13 18.63; H94 5.77 -0.43 20.17", "saddle 2": "Ge28 6.01 1.38 11.30; Ge37 4.07 -1.39 13.17; Ge39 7.93 -1.41 13.19; Ge45 6.00 0.10 13.40; Ge49 4.70 3.29 17.52; Ge55 3.51 3.24 15.39; O84 6.13 4.21 18.02; O86 3.56 3.82 18.76; H87 6.75 2.41 15.63; O89 5.05 1.56 18.02; H90 5.61 0.61 17.05; H91 5.42 1.54 18.92; O92 5.95 -0.10 16.39; H93 5.96 0.28 15.21; H94 5.30 -0.83 16.41", "the path's end": "Ge28 6.01 1.38 11.21; Ge37 4.00 -1.42 13.24; Ge39 7.99 -1.42 13.27; Ge45 5.99 -0.02 13.20; Ge49 4.72 2.97 17.54; Ge55 3.56 3.19 15.41; O84 6.05 4.00 18.08; O86 3.51 3.29 18.81; H87 6.78 2.36 15.67; O89 5.07 1.24 17.91; H90 5.74 0.01 16.89; H91 4.78 1.05 18.81; O92 6.26 -0.63 16.37; H93 5.91 0.97 14.37; H94 7.10 -0.69 16.82"}, "run_times": ["relaxations with the learned potential PET-MAD and D3(BJ), 2 runs (85 to 88 atoms): 67 to 360 s each on 8 vCPUs (AMD EPYC).", "search for the lowest product with the learned potential PET-MAD and D3(BJ), 3 runs (88 to 94 atoms): 262 to 372 s each on 16 vCPUs (AMD EPYC).", "search for the step's paths with the learned potential PET-MAD and D3(BJ) (94 atoms): 8,473 s on 16 vCPUs (AMD EPYC).", "starts for a second search with the learned potential PET-MAD and D3(BJ) (94 atoms): 443 s on 8 vCPUs (AMD EPYC).", "searches for saddles and their ends with a learned potential, and not DFT (94 atoms): 122 s on one shared H100.", "single points on a second search's paths with the learned potential PET-MAD and D3(BJ) (94 atoms): 122 s on 4 vCPUs (Intel Xeon).", "first guesses at the step's saddles with the learned potential PET-MAD and D3(BJ) (91 atoms): 265 s on 16 vCPUs (AMD EPYC).", "relaxations with a learned potential, and not DFT (91 atoms): 67 s on one shared H100.", "checks of the proposed structures with the learned potential PET-MAD and D3(BJ) (91 atoms): 19 s on 8 vCPUs (Intel Xeon).", "search for adsorbed complexes with the learned potential PET-MAD and D3(BJ), 2 runs (94 atoms): 851 to 1,125 s each on 16 vCPUs (AMD EPYC).", "single points of a molecule or a capped cluster in HSE06-D3(BJ), ωB97M-V, r²SCAN+rVV10, in a triple-zeta basis, in PySCF, 6 runs (27 to 33 atoms): 328 to 558 s each on 16 vCPUs (AMD EPYC).", "single points of a molecule or a capped cluster in HSE06-D3(BJ), ωB97M-V, r²SCAN+rVV10, in a triple-zeta basis, in PySCF, 2 runs (3 atoms): 10 to 12 s each on 8 vCPUs (AMD EPYC, Intel Xeon)."]}